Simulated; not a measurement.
{"formula": "RbTiO(PO4)", "space_group": "Pna2_1", "property": "refractive index and optical absorption", "method": {"name": "r²SCAN by independent particles, moved to HSE06's gap, without excitons, local fields, phonons or spin–orbit coupling", "program": "dft", "known_error": "In our tests on 54 crystals with direct gaps over 1.2 eV, it missed the refractive index measured below the gap by 3% on average, while Abbe numbers were about a quarter too high, and absorption near the edge was often only half the measured."}, "notes": ["The onsets share the error of HSE06's gap. In our tests on 35 oxides of early transition metals to which it gave over 4 eV, HSE06's gap was always wider than the measured one, mostly an edge of absorption, by 1.0 eV on average.", "Coordinates of k are in the reciprocal axes of the conventional cell.", "The remaining notes are on the crystal's structure and ground state.", "In a wide-gap oxide of Ti, V, Nb, Ta, Mo or W, the gap in r²SCAN is typically 0 to 15% below the measured edge of absorption, by our tests."], "values": {"refractive_index_at_long_wavelengths": 1.82, "electronic_permittivity": 3.3, "refractive_index_at_589_nm": 1.86, "refractive_index_at_589_nm_by_polarisation": {"along a": 1.83, "along b": 1.83, "along c": 1.91}, "birefringence_at_long_wavelengths": 0.073, "birefringence_at_589_nm": 0.084, "abbe_number": 27, "onset_of_direct_absorption_at_1_per_μm_eV": 4.82, "onset_above_band_gap_eV": 0.03, "onset_of_direct_absorption_at_10_per_μm_eV": 4.92, "direct_absorption_at_589_nm_per_μm": 0, "efficiency_of_an_ideal_solar_cell_0.5_μm_thick_by_direct_absorption_percent": 0.0}, "measured": ["The measured birefringence is 0.0884, for light of 1,064 nm (quoted by Zhou et al., Light: Science & Applications, 2023).", "Measured: refractive index 1.8858 (at 633 nm, greatest principal value).", "Measured: refractive index 1.8057 (at 589 nm, middle principal value).", "Measured: refractive index 1.8551 (single crystal, at 404.7 nm, least principal value, 298 K).", "Measured: refractive index 1.854 (single crystal, greatest principal value).", "Measured: refractive index 1.7749 (single crystal, at 1064.4 nm, middle principal value, 298 K).", "Measured: refractive index 1.7943 (at 589 nm, least principal value).", "Measured: refractive index 1.7652 (single crystal, at 1064.4 nm, least principal value, 298 K).", "Measured: refractive index 1.7992 (at 633 nm, middle principal value).", "Measured: size of the birefringence 0.0884 (at 1064 nm)."], "structure": {"cell": {"a": 12.981, "b": 6.525, "c": 10.551}, "sites": [["Rb", "4a", 0.1064, 0.1912, 0], ["Rb", "4a", 0.1165, 0.7828, 0.2487], ["Ti", "4a", 0.1287, 0.4986, 0.5675], ["Ti", "4a", 0.2466, 0.7622, 0.817], ["P", "4a", 0.0004, 0.3351, 0.3123], ["P", "4a", 0.1799, 0.0029, 0.5602], ["O", "4a", 0.0138, 0.4804, 0.4244], ["O", "4a", 0.0139, 0.5388, 0.6894], ["O", "4a", 0.095, 0.8035, 0.8337], ["O", "4a", 0.0978, 0.203, 0.292], ["O", "4a", 0.1133, 0.1922, 0.5887], ["O", "4a", 0.1141, 0.8136, 0.5301], ["O", "4a", 0.2208, 0.4589, 0.4306], ["O", "4a", 0.2227, 0.5511, 0.6837], ["O", "4a", 0.249, 0.4596, 0.1742], ["O", "4a", 0.2488, 0.5438, 0.9449]], "relaxed_in": "r²SCAN", "starting_structure": "a measured one from the Crystallography Open Database"}, "ground_state": {"method": "r²SCAN", "program": "dft", "energy_above_hull_meV_per_atom": 0, "magnetic_order": "none"}, "notes_on_the_results": {"notes": ["Every transition is moved up by 1.24 eV, which makes the least direct gap 4.79 eV, as in HSE06. That is also its band gap.", "The transition across r²SCAN's least direct gap, at the zone-boundary point k = (0, 0.5, 0.5), is weak: its Kane energy 2|p|²/m is 0.09 eV, as a mean over polarisations (0.14 along a, 0.05 along b and 0.07 along c). Several states lie at each end, and the Kane energy is summed over those at one end. The first transition at that point whose mean Kane energy is 1 eV or more lies 0.23 eV higher.", "The polarisations' onsets lie close together: their spread, from where one reaches 1 per μm to where all do, is 0.01 eV.", "Up to 12 eV, the mean ε₂, smoothed by 0.1 eV, has peaks of 4.0 at 5.4 eV, 2.3 at 7.8 eV and 2.1 at 9.5 eV."]}, "run_times": {"this_property": ["HSE06 single point with band energies (64 atoms, 8 k-points, bands at 4 k-points): 96 s on 32 vCPUs (Intel Xeon).", "r²SCAN single point with independent-particle optics (64 atoms, 24 k-points, 12-point k-mesh for the optics, 454 bands, k·p interpolation between the k-points): 1.8 min on 16 vCPUs (Intel Xeon).", "r²SCAN single point with independent-particle optics (64 atoms, 24 k-points, 1 k-point for the optics, 149 empty bands): 92 s on 16 vCPUs (Intel Xeon).", "Together these used 1.8 vCPU-hours."]}}